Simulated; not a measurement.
{"formula": "Na2Sn(CO3)(SO4)", "space_group": "P2_1/m", "property": "Mössbauer parameters", "of": {"nucleus": "119Sn"}, "method": {"name": "r²SCAN", "program": "dft", "known_error": "In our tests its isomer shifts missed 27 measured ones by 0.12 mm/s on average, and its splittings were typically a quarter off, and too large for tin(II)."}, "notes": ["The parameters are for atoms at rest. Velocities are for the γ ray of 23.87 keV. The splitting has the sign of eQVzz, for the excited level's tabulated quadrupole moment Q of −132 mb (Stone, IAEA, INDC(NDS)-0833, 2021).", "The isomer shift is against CaSnO₃ or SnO₂, from the density at the nucleus by a straight line that is fitted to the measured shifts of 27 sites. How well it ranks similar crystals hasn't been tested.", "Spin–orbit coupling is left out, which can move the gradients at and beside Sn. In our tests it moved some heavy elements' by next to nothing, and Bi's in Bi₂Se₃ by over half.", "The remaining notes are on the crystal's structure and ground state.", "The gap in r²SCAN is typically 20 to 30% too narrow, by our tests."], "values": {"sites": {"Sn": {"isomer_shift_mm_per_s": 3.76, "quadrupole_splitting_mm_per_s": 1.89, "Vzz_1e21_V_per_m2": -22.5, "asymmetry": 0.25, "Vzz_axis": "towards a neighbouring O"}}}, "structure": {"cell": {"a": 5.422, "b": 6.932, "c": 9.416, "beta": 91.43}, "sites": [["Na", "4f", 0.2694, 0.0077, 0.1975], ["Sn", "2e", 0.2033, 0.25, 0.6137], ["C", "2e", 0.224, 0.25, 0.899], ["S", "2e", 0.7653, 0.25, 0.3764], ["O", "2e", 0.0196, 0.25, 0.8205], ["O", "2e", 0.222, 0.25, 0.0311], ["O", "2e", 0.4272, 0.25, 0.8265], ["O", "2e", 0.5128, 0.25, 0.3173], ["O", "2e", 0.7641, 0.25, 0.5352], ["O", "4f", 0.0972, 0.5776, 0.6727]], "relaxed_in": "r²SCAN", "starting_structure": "a calculated one from the Materials Project"}, "ground_state": {"method": "r²SCAN", "program": "dft", "energy_above_hull_meV_per_atom": 88, "magnetic_order": "none"}, "notes_on_the_results": {"notes": ["By Löwdin's projections, Sn's valence shell holds 1.80 s and 1.23 p electrons, of which the p orbital along the axis of Vzz holds 0.54 electrons, and the two across it 0.34 each on average. These counts move charge from anions to cations, so they compare only between sites with like neighbours, and to about 0.03 electron. In our tests an imbalance of under 0.2 electron followed the gradient poorly. In a few test crystals an s electron was worth about +3.6 mm/s of shift, and a p electron −0.4."]}, "run_times": {"this_property": ["r²SCAN single point with electric field gradients (24 atoms, 120 k-points): 7 s on 16 vCPUs (AMD EPYC).", "r²SCAN single point (24 atoms, 120 k-points): 15 s on 16 vCPUs (Intel Xeon).", "Together these used 5.9 vCPU-minutes."]}}